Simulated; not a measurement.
{"formula": "NaLaBe2H8", "space_group": "P-3", "property": "orbital make-up of the electronic states", "method": {"name": "r²SCAN, with Löwdin's projections of the states", "program": "our DFT code", "known_error": "In our tests on 61 crystals, our DFT code and VASP agreed within 0.05 eV on a centre and 1 point on a share nine times in ten, but another choice of orbitals often changes a share by 10 to 60% of itself, and typically moves a centre by 0.1 eV, or by 0.3 for an early metal's d and 0.7 for a metal's p."}, "notes": ["Our DFT code projects the states on free atoms' orbitals, made orthogonal by Löwdin's method, and our own script averages over energy, so counts and shares are approximate.", "A shell's centre is the mean energy of the middle 80% of its filled states, over all its element's atoms, and its marks are the means around their 10% and 90% points. Its count includes its share of the bonds, so a formally empty shell has one too.", "Energies are from the valence-band top, and states are counted down to −12 eV, or −17 for La 5d. A shell may have gaps between its marks, so its centre is a mean and needn't be a level. Weight in a distant band can pull a mark far out, and the centre too.", "The shares of the highest filled and the lowest empty state are means over any states that are degenerate with them. Those within 0.3 eV can differ, since a flatter band nearby can outweigh that state.", "The rest of the states lies in shells that aren't named, such as most elements' outer s, or in no orbital, as between the atoms. Most metals' empty p shells aren't projected on, so their neighbours' counts and shares take in part of that weight.", "The d shell of La is wide enough to take in part of the neighbours' states, so its weight in the filled states can be too high.", "The f shell of La is empty in the free atom, so its count is mixed in from other states, and its weight in the filled states depends much on the projection.", "r²SCAN puts the empty f levels of La too low, so their share of the lowest empty states can be too high.", "The remaining notes are on the crystal's structure and ground state.", "The gap in r²SCAN is typically 20 to 30% too narrow, by our tests."], "structure": {"cell": {"a": 4.569, "c": 7.316}, "sites": [["Na", "1a", 0, 0, 0], ["La", "1b", 0, 0, 0.5], ["Be", "2d", "1/3", "2/3", 0.2793], ["H", "2d", "1/3", "2/3", 0.4818], ["H", "6g", 0.0704, 0.3404, 0.2341]], "relaxed_in": "r²SCAN", "starting_structure": "a calculated one from the Alexandria database"}, "values": {"filled_shells": {"La 5d": {"electrons_per_atom": 1.6, "centre_eV": -1.86, "lower_mark_eV": -3.9, "upper_mark_eV": -0.7}, "La 4f": {"electrons_per_atom": 0.2, "centre_eV": -0.51, "lower_mark_eV": -1.8, "upper_mark_eV": -0.1}, "H 1s": {"electrons_per_atom": 1.1, "centre_eV": -1.64, "lower_mark_eV": -4.1, "upper_mark_eV": -0.3}}, "shares_within_0.3_eV_of_the_valence_band_top_percent": {"H 1s": 64, "La 4f": 4, "La 5d": 3, "the rest": 29}, "shares_within_0.3_eV_of_the_conduction_band_bottom_percent": {"La 5d": 61, "La 4f": 22, "H 1s": 5, "the rest": 13}, "shares_of_the_highest_filled_state_percent": {"H 1s": 66, "La 4f": 5, "La 5d": 2, "the rest": 28}, "shares_of_the_lowest_empty_state_percent": {"La 5d": 77, "La 4f": 7, "H 1s": 6, "the rest": 10}}, "ground_state": {"method": "r²SCAN", "program": "our DFT code", "energy_above_hull_meV_per_atom": 1, "magnetic_order": "none"}, "run_times": {"this_property": ["Our DFT code, r²SCAN single point with density of states (12 atoms, 196 k-points, 1,568-point k-mesh for the density of states): 10 s on 16 vCPUs (Intel Xeon)."]}}